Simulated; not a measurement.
{"formula": "Zn3GaB6PO12", "space_group": "R3m", "property": "Raman spectrum", "method": {"name": "harmonic modes at Γ, from force constants, Born charges and Raman tensors by perturbation theory in r²SCAN, with Placzek's formula for a powder's areas at 532 nm and 300 K, off resonance", "program": "The DFT code, with our own scripts for the modes, their symmetries and their areas", "known_error": "In our tests on 40 insulators, half of 110 measured Raman lines were met within 1.4%, and nine in ten within 7%; the line of largest area was the one that is measured strongest in 8 of 10 crystals (whose spectra we took from memory), and no efficiency was set against a measured one."}, "notes": ["Strongest means of largest area. Widths aren't calculated, and a narrow line may stand taller.", "Only a few kinds of bond are examined in naming a mode's motion, so it may also stretch others.", "Stability away from Γ wasn't calculated.", "The remaining notes are on the crystal's structure and ground state.", "The gap in r²SCAN is typically 20 to 30% too narrow, by our tests."], "caution": "Some of these results are doubtful; see the notes after them.", "values": {"lines_allowed_by_symmetry": 35, "strongest_line_cm-1": 178, "strongest_line_percent_of_area": 11, "strongest_line_efficiency_1e-9_per_cm_per_sr": 9.9, "total_efficiency_1e-9_per_cm_per_sr": 88, "lines": [{"frequency_cm-1": 141, "symmetry": "E", "area_percent_of_strongest": 34, "kinetic_energy_and_motion": "Zn 82%"}, {"frequency_cm-1": 148, "symmetry": "E", "area_percent_of_strongest": 38, "kinetic_energy_and_motion": "Zn 52%, Ga 29%"}, {"frequency_cm-1": 155, "symmetry": "A1", "area_percent_of_strongest": 14, "kinetic_energy_and_motion": "Zn 50%, Ga 30%"}, {"frequency_cm-1": 178, "symmetry": "E", "area_percent_of_strongest": 100, "kinetic_energy_and_motion": "Zn 70%, Ga 21%"}, {"frequency_cm-1": 196, "symmetry": "E", "area_percent_of_strongest": 78, "kinetic_energy_and_motion": "O 62%, Zn 17%"}, {"frequency_cm-1": 211, "symmetry": "A1", "area_percent_of_strongest": 87, "kinetic_energy_and_motion": "O 55%, Zn 31%"}, {"frequency_cm-1": 245, "symmetry": "A1", "area_percent_of_strongest": 56, "kinetic_energy_and_motion": "Zn 47%, Ga 30%, O 18%"}, {"frequency_cm-1": 259, "symmetry": "A1", "area_percent_of_strongest": 21, "kinetic_energy_and_motion": "O 72%, Zn 21%"}, {"frequency_cm-1": 272, "symmetry": "E", "area_percent_of_strongest": 35, "kinetic_energy_and_motion": "O 72%"}, {"frequency_cm-1": 303, "symmetry": "E", "area_percent_of_strongest": 3, "kinetic_energy_and_motion": "O 84%"}, {"frequency_cm-1": 405, "symmetry": "E", "area_percent_of_strongest": 14, "kinetic_energy_and_motion": "P 68%, Zn 19%"}, {"frequency_cm-1": 406, "symmetry": "A1", "area_percent_of_strongest": 60, "kinetic_energy_and_motion": "O 90%"}, {"frequency_cm-1": 410, "symmetry": "E", "area_percent_of_strongest": 41, "kinetic_energy_and_motion": "O 81%"}, {"frequency_cm-1": 437, "symmetry": "A1", "area_percent_of_strongest": 52, "kinetic_energy_and_motion": "P 73%, Ga 19%"}, {"frequency_cm-1": 440, "symmetry": "E", "area_percent_of_strongest": 6, "kinetic_energy_and_motion": "O 80%, B 15%"}, {"frequency_cm-1": 452, "symmetry": "A1", "area_percent_of_strongest": 15, "kinetic_energy_and_motion": "O 88%"}, {"frequency_cm-1": 458, "symmetry": "E", "area_percent_of_strongest": 8, "kinetic_energy_and_motion": "O 84%"}, {"frequency_cm-1": 611, "symmetry": "E", "area_percent_of_strongest": 10, "kinetic_energy_and_motion": "O 78%, B 20%"}, {"frequency_cm-1": 649, "symmetry": "A1", "area_percent_of_strongest": 32, "kinetic_energy_and_motion": "O 82%, B 16%"}, {"frequency_cm-1": 654, "symmetry": "E", "area_percent_of_strongest": 2, "kinetic_energy_and_motion": "O 54%, B 45%"}, {"frequency_cm-1": 689, "symmetry": "A1", "area_percent_of_strongest": 5, "kinetic_energy_and_motion": "O 68%, B 31%"}, {"frequency_cm-1": 695, "symmetry": "E", "area_percent_of_strongest": 21, "kinetic_energy_and_motion": "O 82%, B 17%"}, {"frequency_cm-1": 698, "symmetry": "A1", "area_percent_of_strongest": 60, "kinetic_energy_and_motion": "O 95%"}, {"frequency_cm-1": 718, "symmetry": "E", "area_percent_of_strongest": 21, "kinetic_energy_and_motion": "O 80%, B 19%"}, {"frequency_cm-1": 779, "symmetry": "E", "area_percent_of_strongest": 2, "kinetic_energy_and_motion": "O 63%, B 37%"}, {"frequency_cm-1": 812, "symmetry": "E", "area_percent_of_strongest": 5, "kinetic_energy_and_motion": "O 66%, B 34%; stretches B–O"}, {"frequency_cm-1": 835, "symmetry": "E", "area_percent_of_strongest": 1, "kinetic_energy_and_motion": "B 53%, O 46%; stretches B–O"}, {"frequency_cm-1": 920, "symmetry": "A1", "area_percent_of_strongest": 4, "kinetic_energy_and_motion": "B 52%, O 48%; stretches B–O"}, {"frequency_cm-1": 925, "symmetry": "E", "area_percent_of_strongest": 2, "kinetic_energy_and_motion": "O 52%, B 48%; stretches B–O"}, {"frequency_cm-1": 967, "symmetry": "A1", "area_percent_of_strongest": 19, "kinetic_energy_and_motion": "B 78%, O 22%; stretches B–O"}, {"frequency_cm-1": 1013, "symmetry": "E", "area_percent_of_strongest": 4, "kinetic_energy_and_motion": "B 78%, O 21%; stretches B–O"}, {"frequency_cm-1": 1042, "symmetry": "E", "area_percent_of_strongest": 17, "kinetic_energy_and_motion": "B 77%, O 23%; stretches B–O"}, {"frequency_cm-1": 1064, "symmetry": "A1", "area_percent_of_strongest": 11, "kinetic_energy_and_motion": "B 85%; stretches B–O"}, {"frequency_cm-1": 1083, "symmetry": "E", "area_percent_of_strongest": 4, "kinetic_energy_and_motion": "O 51%, B 48%; stretches B–O"}, {"frequency_cm-1": 1097, "symmetry": "E", "area_percent_of_strongest": 8, "kinetic_energy_and_motion": "B 51%, O 49%; stretches B–O"}], "optical_modes_by_where_symmetry_allows_them": {"Raman and infrared": "13A1 + 22E", "neither Raman nor infrared": "9A2"}, "mean_electronic_permittivity": 3.49}, "structure": {"cell": {"a": 10.799, "c": 6.58}, "sites": [["Zn", "9b", 0.1115, 0.8885, 0], ["Ga", "3a", 0, 0, 0.4594], ["B", "18c", 0.0835, 0.4147, 0.2781], ["P", "3a", 0, 0, 0.1196], ["O", "9b", 0.0917, 0.9083, 0.5885], ["O", "9b", 0.1906, 0.8094, 0.1999], ["O", "18c", 0.0501, 0.3821, 0.494]], "relaxed_in": "r²SCAN", "starting_structure": "a calculated one from the Materials Project"}, "ground_state": {"method": "r²SCAN", "program": "dft", "energy_above_hull_meV_per_atom": 0, "magnetic_order": "none"}, "notes_on_the_results": {"notes": ["The line at 211 cm⁻¹ is 87% as strong as the strongest, so a small error could make them change places.", "For the three strongest lines, the sites with at least 15% of the kinetic energy are: Zn (70%) and Ga (21%) in the E line at 178 cm⁻¹; O1 (32%), Zn (31%) and O3 (23%) in the A1 line at 211 cm⁻¹; O3 (31%), O2 (26%) and Zn (17%) in the E line at 196 cm⁻¹. An element's sites are numbered in the structure's order.", "Polar modes are given at their transverse frequencies, with only the Raman area that is scattered within about 15 cm⁻¹ of those. Their longitudinal and oblique waves scatter at other frequencies, up to 1171 cm⁻¹, and are left out of the lines, the total and the shares."]}, "run_times": {"this_property": ["r²SCAN DFPT Γ-point phonons, permittivity and Born charges with their ground state (23 atoms, 54 k-points, further k-points of its own for the field's response): 33 s on 16 vCPUs (AMD EPYC).", "r²SCAN DFPT Raman tensors and χ⁽²⁾ with their ground state (23 atoms, 3×3×3 k-mesh, further k-points of its own for the field's response): 50 s on 16 vCPUs (Intel Xeon).", "Together these used 22 vCPU-minutes."]}}